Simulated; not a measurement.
{"formula": "La2YScS6", "space_group": "P2_1/c", "property": "dielectric response", "method": {"name": "r²SCAN perturbation theory, at 0 K", "program": "dft"}, "notes": ["The indices and the reflectance, at normal incidence, hold well below the gap and above the vibrations, and the polarisability is by Clausius and Mossotti's relation. A single permittivity is a mean over directions, and the single index and the reflectance follow from the mean electronic permittivity. The principal indices are listed lowest first, and the birefringence is their spread.", "Tensors have x along a and y in the plane of a and b, and a Born tensor is that of the atom at its site's listed position, with a row for each direction of the field. An element's sites are numbered in the structure's order.", "The listed frequencies are harmonic, at Γ and transverse, with each degenerate set given once. Stability away from Γ wasn't calculated.", "The remaining notes are on the crystal's structure and ground state.", "The gap in r²SCAN is typically 20 to 30% too narrow, by our tests."], "caution": "Some of these results are doubtful; see the notes after them.", "values": {"static_permittivity": 20.5, "electronic_permittivity": 6.61, "ionic_permittivity": 13.9, "refractive_index": 2.57, "principal_refractive_indices": [2.548, 2.555, 2.61], "birefringence": 0.062, "reflectance_below_the_gap": 0.194, "electronic_polarisability_Å3_per_formula_unit": 37.5, "static_permittivity_tensor": [[21.1, 0, 0.1], [0, 19.7, 0], [0.1, 0, 20.7]], "electronic_permittivity_tensor": [[6.51, 0, -0.02], [0, 6.81, 0], [-0.02, 0, 6.51]], "born_charges_e": [{"site": "La", "mean": 4.19, "tensor": [[4.25, -0.26, -0.05], [-0.03, 4.51, 0.09], [-0.01, 0.12, 3.81]]}, {"site": "Y", "mean": 4.08, "tensor": [[3.89, -0.46, 0.34], [-0.01, 4.3, 0.19], [-0.06, 0.07, 4.04]]}, {"site": "Sc", "mean": 4.11, "tensor": [[3.92, -0.39, -0.21], [-0.06, 4.34, -0.2], [0.01, -0.05, 4.08]]}, {"site": "S1", "mean": -2.79, "tensor": [[-2.73, -0.59, -0.12], [-0.74, -2.31, 0.04], [-0.11, 0.02, -3.35]]}, {"site": "S2", "mean": -2.75, "tensor": [[-2.79, 0.46, -0.12], [0.52, -3.2, 0.18], [-0.08, 0.2, -2.25]]}, {"site": "S3", "mean": -2.74, "tensor": [[-2.64, -0.44, 0.22], [-0.51, -3.32, 0.24], [0.21, 0.27, -2.27]]}], "infrared_active_frequencies_cm-1": [44, 76, 79, 91, 99, 99, 108, 113, 123, 132, 142, 147, 157, 162, 163, 181, 187, 193, 197, 213, 230, 234, 237, 255, 260, 269, 276, 281, 285, 293, 293, 298, 301], "permittivity_that_each_adds": [0.02, 0.03, 0.12, 0.15, 0.01, 1.82, 1.43, 0.01, 0.06, 0.01, 1.12, 1.85, 0.98, 0.22, 0.24, 0.16, 0.39, 0.27, 0.33, 1.51, 0.45, 0.07, 0.71, 0.03, 0.13, 0.13, 0.02, 0.07, 0.44, 0.58, 0.1, 0.07, 0.36], "other_optical_frequencies_cm-1": [72, 76, 77, 83, 98, 119, 146, 152, 157, 163, 169, 177, 206, 224, 231, 243, 245, 269, 272, 275, 279, 325, 338, 348], "highest_polar_longitudinal_frequency_cm-1": 372}, "structure": {"cell": {"a": 6.696, "b": 7.32, "c": 11.844, "beta": 123.84}, "sites": [["La", "4e", 0.2849, 0.0918, 0.7512], ["Y", "2a", 0, 0, 0], ["Sc", "2d", 0.5, 0, 0.5], ["S", "4e", 0.1272, 0.0435, 0.2576], ["S", "4e", 0.2519, 0.6831, 0.0639], ["S", "4e", 0.3914, 0.1943, 0.0655]], "relaxed_in": "r²SCAN", "starting_structure": "a calculated one from the Alexandria database"}, "ground_state": {"method": "r²SCAN", "program": "dft", "energy_above_hull_meV_per_atom": 12, "magnetic_order": "none"}, "notes_on_the_results": {"notes": ["The k-mesh may be coarse for the vibrations. It wasn't refined further, since a small error in their forces would change the static permittivity by under 4%.", "Of the 13.9 that the ions add to the mean permittivity, 1.85 comes from the vibration at 147 cm⁻¹ (kinetic energy 59% S and 34% Y), 1.82 from that at 99 cm⁻¹ (42% S, 37% La and 12% Y) and 1.51 from that at 213 cm⁻¹ (58% S and 28% Sc). The lowest vibration that adds 0.1 or more is at 79 cm⁻¹ (58% La, 22% S and 17% Y), and adds 0.12. The polar vibrations' mean frequency, weighted by what each adds and taken over inverse squares, is 145 cm⁻¹.", "The lowest optical vibration's kinetic energy is 52% La, 32% S and 10% Y, and the highest one's 100% S.", "The structure's symmetry forbids piezoelectricity."], "on_the_method": {"known_error": "In our tests against measurements, in r²SCAN, electronic permittivities over 5, in transition metals' compounds, were typically 16% too high (12 crystals), and static ones from 20 to 40 were 16% off (20, mostly measured at room temperature)."}}, "run_times": {"this_property": ["r²SCAN DFPT Γ-point phonons, permittivity and Born charges with their ground state (20 atoms, 36 k-points, further k-points of its own for the field's response): 53 s on 16 vCPUs (AMD EPYC)."]}}